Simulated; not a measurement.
{"formula": "Y3Pd3Zn8", "space_group": "Immm", "property": "optical response and colour of a metal", "method": {"name": "r²SCAN", "program": "dft", "known_error": "In our tests on 21 metals, its reflectance near 633 nm missed the measured one by 4 percentage points in the median, but by 19 to 28 in copper, TiN and AuAl₂, and in an earlier test by 38 in VN."}, "notes": ["The spectrum is that of independent particles, without local fields or spin–orbit coupling. The free electrons' damping isn't calculated, but taken as 0.1 eV. The transitions between bands are smeared by 0.1 eV, and their lifetimes, which would smooth peaks and dips, are left out.", "A reflectance is a flat surface's at normal incidence, and the colour is that of its mirror reflection in daylight. They and ε are means over polarisations. The film is free-standing and has that mean ε, and the sunlight is AM1.5G. The sphere is far smaller than the wavelength, and a value for a range is a mean over photon energy.", "The lowest plasmon is taken as the first energy at which ε₁ rises through zero with an ε₂ under 2, or under 5 if that zero is sharp. The strongest peak of energy loss can lie far higher. Over 8 eV ε₁ often grazes zero, so the plasmon can be many eV wide, and another zero could have counted. Its energy hasn't been tested against measurement."], "values": {"unscreened_plasma_energy_of_free_electrons_eV": 4.08, "least_unscreened_plasma_energy_over_polarisations_eV": 3.22, "polarisation_of_plasmon_and_onset": "along a", "lowest_plasmon_eV": 13.08, "interband_onset_eV": null, "reflectance_percent": {"450 nm": 59, "550 nm": 63, "633 nm": 66, "650 nm": 67}, "permittivity_at_633_nm": {"ε1": -10, "ε2": 15}, "interband_ε2": {"0.5 eV": 102, "0.75 eV": 72, "1 eV": 42, "1.25 eV": 34, "1.5 eV": 26, "2 eV": 15, "3 eV": 7.5, "5 eV": 6.8}, "plasmonic_quality_−ε1/ε2_at_633_nm": 0.68, "colour_CIELAB": {"L*": 83, "a*": -1, "b*": 4, "C*": 4}, "sunlight_absorbed_by_an_opaque_piece_percent": 32, "daylight_through_a_10_nm_film_percent": 28, "width_of_hyperbolic_range_eV": 0.0, "absorption_of_a_small_sphere_in_water_um2_per_um3": {"400 to 700 nm": 22, "700 to 1350 nm": 4.1}, "mean_interband_ε2_from_800_to_2500_nm": 51}, "structure": {"cell": {"a": 4.189, "b": 9.094, "c": 12.888}, "sites": [["Y", "2a", 0, 0, 0], ["Y", "4i", 0, 0, 0.3246], ["Pd", "2d", 0.5, 0, 0.5], ["Pd", "4h", 0, 0.232, 0.5], ["Zn", "8l", 0, 0.2751, 0.1253], ["Zn", "8l", 0, 0.3608, 0.32]], "relaxed_in": "r²SCAN", "starting_structure": "a calculated one from the Alexandria database"}, "ground_state": {"method": "r²SCAN", "program": "dft", "energy_above_hull_meV_per_atom": 30, "magnetic_order": "none"}, "notes_on_the_results": {"notes": ["The free electrons' plasma energy is 4.08 eV (5.4 along a, 3.3 along b and 3.2 along c). The plasmon is given for light polarised along a, where the crystal conducts best. With the transitions between bands, the lowest plasmon lies at 13.08 eV, where that polarisation's ε₁ rises through zero and ε₂, with the free electrons' part, is 0.94.", "For light polarised along a, the ε₂ of the transitions between bands is already over 1 at 0.3 eV, the lowest energy that is looked at, so no onset is given. A clear window, in which it stays under 1 just above the plasmon, is looked for only where the plasmon lies under 5 eV.", "At 633 nm, by axis, ε is −14 + 14i along a, −10 + 19i along b and −6.9 + 14i along c. Depending on the polarisation, it reflects 72% along a, 65% along b and 60% along c, a contrast of 12 points.", "The absorption of a small sphere of it in water has no strong, clear peak between 0.5 and 5 eV, but rises to 74 μm² per μm³ by 5 eV. The sphere's plasmon needs ε₁ near −3.5 and a small ε₂.", "From 3.19 eV to 3.71 eV, ε₁ is negative for one polarisation and positive for another. But to count as hyperbolic it has to be larger in size than ε₂ in both, and no such range is 0.05 eV wide. Within that stretch it comes nearest at 3.36 eV, where ε is −2.8 + 6.0i along a, −4.7 + 7.8i along b and 1.5 + 8.2i along c."]}, "run_times": {"this_property": ["r²SCAN single point with independent-particle optics (14 atoms, 288 k-points, 144-point k-mesh for the optics, 197 bands, k·p interpolation between the k-points): 2.7 min on 4 vCPUs (AMD EPYC)."]}}